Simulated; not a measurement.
{"fragment": "H", "formula": "H", "face": "Ir(100)", "about": "Part of a network of reactions for the thermal atomic layer deposition of Ir on itself. The slab was cut from the crystal at rev-vdW-DF2's lattice (a = 3.859 Å), and is 7.7 Å thick, with its lowest 60% of atoms held. In rev-vdW-DF2 its surface energy is 22% above that of the lowest face that was tried, (111). In rev-vdW-DF2's tests of this slab with Cl, CO and an adatom, a finer k-mesh than the energies' moved an energy of adsorption by up to 0.009 eV (0.5%), a wider cell (where the site was the same) by 0.02 eV (0.9%), and more held layers by 0.06 eV (3.3%), where the percentages are of those energies' mean size. This face is as it was cut. A real clean Ir(100) takes on a denser, nearly hexagonal top layer, which many adsorbates undo, and which wasn't calculated.", "method": "Plane-wave PAW DFT. rev-vdW-DF2 made the structures and vibrations, from starts that learned potentials proposed, and r²SCAN+rVV10, optB88-vdW and RPBE are single points on those structures. optB88-vdW is close kin to rev-vdW-DF2, so their agreement shows little, and RPBE has no dispersion, so it binds large fragments too weakly. A star marks what is adsorbed. Each fragment is alone in its cell on a clean face, where a film that grows is crowded and rough. Energies are electronic, with no zero-point energy unless they say so. The slab is Ir80, with its lowest 48 atoms held, in a cell of 1.19 nm² by 22.5 Å, with a dipole correction. Its k-mesh is 2×2 shifted for structures and 3×3 shifted for energies, which are extrapolated from a Gaussian smearing of 0.2 eV. Each energy had a search for lower electronic states. rev-vdW-DF2's also tested for a magnet, and the other methods have spin only where it found one. Free molecules and solids were relaxed in rev-vdW-DF2 too, in cells and meshes of their own, and each method has one cutoff for them and the slab. Atoms count as bonded within 1.22 times the sum of their covalent radii plus 0.1 Å, and hollows of different stacking aren't told apart. Wavenumbers are with the slab held still, so by the reduced mass the stretch of a bond to one of its atoms is too low, by up to about half where that atom is much the lighter.", "search": "The learned potential PET-MAD relaxed 32 starts, which were made by docking it at random sites. Another learned potential relaxed 48 more starts. DFT relaxed 2 of the proposed structures.", "known_errors": ["Against 9 binding energies of H, O and small molecules on Ru, Rh and Ir, derived from measurements, the mean absolute error was 0.33 eV (29% of the mean size) in rev-vdW-DF2, 0.49 (43%) in r²SCAN+rVV10, 0.33 (29%) in optB88-vdW and 0.29 (25%) in RPBE. In rev-vdW-DF2, all of them were too strong. RPBE's error is mostly that of NH₃ and two alkanes, which it binds too weakly or not at all. In rev-vdW-DF2, 7 differences between them of over 0.2 eV (0.61 on average) were 25% off, and 100% had the right sign. So rev-vdW-DF2 missed our pass mark (0.2 eV and 25%, with differences under 50% off and 85% right in sign). Trends between faces are barely tested. No measured case had a halogen, a precursor or a large ligand, or was on Mo or a compound.", "A random 75 early fragments were searched again, about three times as hard and from another seed. In rev-vdW-DF2 that found a state over 0.1 eV lower (3% of a mean formation energy) in 6 of them, by at most 0.8 eV. The larger ones among them had had about 50 to 65 starts on PET-MAD, where later ones have 112."], "formation_energy_eV": {"reaction": "0.5 H2(g) → H*", "rev-vdW-DF2": -0.64, "r²SCAN+rVV10": -0.79, "optB88-vdW": -0.6, "RPBE": -0.51, "range": "0.28 eV, 44% of their mean size (0.19 eV without RPBE)", "signs": "agree"}, "in_rev-vdW-DF2": {"bonded": "H to 2 Ir", "bonds_to_the_slab_Å": {"H1–Ir(s)": [1.8, 1.8]}, "bader_charge_e": -0.14, "work_function_eV": {"clean": 5.81, "with_it": 5.81}, "d_band_centre_of_the_bonded_atoms_when_clean_eV": -2.02, "largest_move_of_a_slab_atom_Å": 0.02, "wavenumbers_cm-1": "437 837 1364", "poses_and_their_eV_above_it_on_the_structures_mesh": [["H to 2 Ir", 0.0], ["H to 1 Ir", 0.05]], "structure_Å": "H1 0.00 0.00 1.20; Ir(s) -1.37 0.00 0.02; Ir(s) 1.37 0.00 0.02"}, "run_times": ["a search for a fragment's poses with the learned potential PET-MAD (81 atoms): 58 s on 16 vCPUs (AMD EPYC).", "relaxations with a learned potential, and not DFT (81 atoms): 2 s on one shared H100.", "rev-vdW-DF2 relaxation of a slab, 3 runs (80 to 81 atoms): 54 to 87 s each on 16 vCPUs (AMD EPYC, Intel Xeon).", "rev-vdW-DF2 single point on a slab, with a search for lower electronic states, 4 runs (80 to 81 atoms): 42 to 415 s each on 16 vCPUs (AMD EPYC).", "r²SCAN+rVV10 single point on a slab, with a search for lower electronic states, 2 runs (80 to 81 atoms): 184 to 306 s each on 16 vCPUs (AMD EPYC, Intel Xeon).", "optB88-vdW single point on a slab, with a search for lower electronic states, 2 runs (80 to 81 atoms): 99 to 221 s each on 16 vCPUs (Intel Xeon).", "RPBE single point on a slab, with a search for lower electronic states, 2 runs (80 to 81 atoms): 49 to 84 s each on 16 vCPUs (AMD EPYC, Intel Xeon).", "rev-vdW-DF2 force constants of an adsorbate by finite differences in the DFT code (81 atoms): 334 s on 16 vCPUs (Intel Xeon)."]}